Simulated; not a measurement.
{"fragment": "MoO2I2", "formula": "MoO2I2", "covered_by": "Si*, 12 in the cell, or 10.7 a nm²", "face": "Mo(110)", "about": "Part of a network of reactions for the thermal atomic layer deposition of Mo on itself. The slab was cut from the crystal at rev-vdW-DF2's lattice (a = 3.149 Å), and is 6.7 Å thick, with its lowest 50% of atoms held. In rev-vdW-DF2's tests of this slab with Cl, CO and an adatom, a finer k-mesh than the energies' moved an energy of adsorption by up to 0.03 eV (1.5%), a wider cell (where the site was the same) by 0.02 eV (0.8%), and more held layers by 0.02 eV (0.9%), where the percentages are of those energies' mean size. ", "method": "Plane-wave PAW DFT in our DFT code. rev-vdW-DF2 made the structures and vibrations, from starts that learned potentials proposed, and r²SCAN+rVV10, optB88-vdW and RPBE are single points on those structures. optB88-vdW is close kin to rev-vdW-DF2, so their agreement shows little. RPBE has no dispersion, so it binds large fragments too weakly, to the slab and to each other. A star marks what is adsorbed. Energies are electronic, with no zero-point energy unless they say so. PET-MAD ran with D3 dispersion. The slab is Mo64, with its lowest 32 atoms held, in a cell of 1.12 nm² by 25 Å, with a dipole correction. Its k-mesh is 2×2 shifted for structures and 3×3 for energies, which are extrapolated from a Gaussian smearing of 0.2 eV. Each energy had a search for lower electronic states. rev-vdW-DF2's also tested for a magnet, and the other methods have spin only where it found one. In a bond or a structure the slab's atoms are marked (s) and the layer's (l), and z is from the slab's highest atom under the layer alone. Atoms count as bonded within 1.22 times the sum of their covalent radii plus 0.1 Å, and hollows of different stacking aren't told apart. The layer serves as the surface. Its atoms stay near their places in the lowest arrangement found in which all touch the slab, and none of the slab's moves by over about 1.8 Å. Each energy is taken against that layer alone. Whatever the equation names is added to the whole layer. Whether such a layer would form, or last at a process's temperature, isn't tested here.", "the_layer_alone_in_rev-vdW-DF2": {"copies_by_their_bonds": {"Si to 4 Mo": 8, "Si to 3 Mo": 4}, "contacts_of_bonding_length_between_copies": {"Si–Si": 12}}, "known_errors": ["Against 9 binding energies of H, O and small molecules on Ru, Rh and Ir, derived from measurements, the mean absolute error was 0.33 eV (29% of the mean size) in rev-vdW-DF2, 0.49 (43%) in r²SCAN+rVV10, 0.33 (29%) in optB88-vdW and 0.29 (25%) in RPBE. In rev-vdW-DF2, all of them were too strong. RPBE's error is mostly that of NH₃ and two alkanes, which it binds too weakly or not at all. In rev-vdW-DF2, 7 differences between them of over 0.2 eV (0.61 on average) were 25% off, and 100% had the right sign. So rev-vdW-DF2 missed our pass mark (0.2 eV and 25%, with differences under 50% off and 85% right in sign). Trends between faces are barely tested. No measured case had a halogen, a precursor or a large ligand, or was on Mo or a compound.", "In all 26 whole reactions that were checked against tabulated enthalpies (of metal halides, carbonyls and RuO₄), all four methods put the way from the gaseous precursor to the film too far uphill, by a mean 1.6 to 1.9 eV a molecule (47% to 57% of the mean size). Their spread doesn't show this error, and how it's shared among the steps is unknown.", "That check is of clean faces. Among spectators only two values were checked, water's binding among O on Ru and CO's barrier to burning among O on Rh (with 0.44 of a layer, against the measured 0.5), and the mean absolute error was 0.18 eV (20% of the mean size) in rev-vdW-DF2, 0.33 (37%) in r²SCAN+rVV10, 0.18 (21%) in optB88-vdW and 0.27 (30%) in RPBE. These are too few for a pass.", "A lower arrangement may exist. A fragment that is no step's reactant has seldom had such a start.", "Of 161 random states and tops on covered faces, a search twice as long from another seed found one lower by over 0.1 eV for 29 (18%), by 1.12 eV at most, and only a higher one for 25. It found one for 1 of the 2 that had none.", "In 14 random cases with no spin in the narrower cells, VASP's r²SCAN+rVV10 gave the saddles' heights over their two ends within 0.008 eV of this program's on average (1.0% of their mean size), and 0.04 eV at worst."], "search": "The learned potential PET-MAD relaxed 112 starts, and then 96 changes to the lowest. The starts brought the free molecule down onto the layer, and as that could bond its centre to the surface, 72 more were docked. Another learned potential relaxed the lowest again, with more starts. DFT relaxed 2 of the proposed structures.", "run_times": ["a search for a fragment's layers with the learned potential PET-MAD (89 atoms): 1,412 s on 16 vCPUs (AMD EPYC).", "anneals by molecular dynamics, and relaxations with a learned potential, and not DFT (76 atoms): 113 s on one shared H100.", "relaxations with a learned potential, and not DFT, 2 runs (76 to 81 atoms): 1 to 27 s each on one shared H100.", "rev-vdW-DF2 relaxation of a slab in our DFT code, 6 runs (76 to 81 atoms): 47 to 381 s each on 16 vCPUs (AMD EPYC, Intel Xeon).", "rev-vdW-DF2 single point on a slab in our DFT code, with a search for lower electronic states, 3 runs (76 atoms): 22 to 254 s each on 16 vCPUs (AMD EPYC).", "a search for a fragment's poses with the learned potential PET-MAD (81 atoms): 822 s on 16 vCPUs (AMD EPYC).", "r²SCAN+rVV10 single point on a slab in our DFT code, with a search for lower electronic states (76 atoms): 166 s on 16 vCPUs (AMD EPYC).", "optB88-vdW single point on a slab in our DFT code, with a search for lower electronic states (76 atoms): 41 s on 16 vCPUs (AMD EPYC).", "RPBE single point on a slab in our DFT code, with a search for lower electronic states (76 atoms): 73 s on 16 vCPUs (Intel Xeon)."]}